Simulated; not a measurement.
{"formula": "InGaSn", "space_group": "Fmmm", "property": "band gap", "method": {"name": "HSE06, without phonons or spin–orbit coupling", "program": "dft", "known_error": "In our tests HSE06 closed several narrow gaps, of up to 0.3 eV, and an optical one of 0.75 eV. A zero can also be false where the real crystal has a lower symmetry."}, "notes": ["The remaining notes are on the crystal's structure and ground state.", "r²SCAN puts grey tin, the reference for Sn, about 0.1 eV per atom too far below white tin, the metal (against the real difference in Mehl et al., arXiv:2010.07168). So a metal's formation energy can be about 0.1 eV too high for each Sn atom, as our fit to measured intermetallics also finds, with a wide scatter. That changes its energy above the hull only where elemental Sn is a competing phase."], "values": {"band_gap_eV": 0.0, "band_gap_with_spin_orbit_eV": null}, "structure": {"cell": {"a": 5.481, "b": 10.737, "c": 9.855}, "sites": [["In", "8h", 0, 0.1479, 0], ["Ga", "8f", 0.25, 0.25, 0.25], ["Sn", "8i", 0, 0, 0.3411]], "relaxed_in": "r²SCAN", "starting_structure": "a calculated one from the Alexandria database"}, "ground_state": {"method": "r²SCAN", "program": "dft", "energy_above_hull_meV_per_atom": 130, "band_gap_eV": 0.0, "band_gap_with_spin_orbit_eV": 0.0, "magnetic_order": "none"}, "notes_on_the_results": {"notes": ["HSE06 with spin–orbit coupling wasn't run, since so plain a metal would have no gap with it either."]}, "run_times": {"this_property": ["HSE06 single point with band energies (6 atoms, 5×5×5 k-mesh, bands at 11 k-points): 20 s on 16 vCPUs (AMD EPYC)."]}}